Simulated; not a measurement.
{"formula": "InHfS2", "space_group": "R-3m", "property": "plasma frequency and Fermi velocity", "method": {"name": "r²SCAN", "program": "The DFT code and BoltzTraP2 26.3.1", "known_error": "In our tests on 28 metals, its plasma frequencies missed the measured ones by 13% in the median and were mostly too high, most of all in the magnets Fe and FeSn, at 1.7 and 2.6 times the measured."}, "notes": ["BoltzTraP2 interpolated the bands from 256 irreducible k-points. The sums over the Fermi surface are at 300 K, without spin–orbit coupling. The plasma frequency is Drude's, unscreened. All electrons are taken to have one mean free path λ, which isn't calculated. Correlations that make electrons heavier are left out."], "values": {"plasma_frequency_eV": 4.27, "rms_fermi_velocity_1e5_m_per_s": 6.54, "resistivity_times_mean_free_path_1e-16_ohm_m2": 18.9, "lowest_plasma_frequency_eV": 1.89, "highest_plasma_frequency_eV": 5.06, "resistivity_times_mean_free_path_along_best_axis_1e-16_ohm_m2": 13.7, "resistivity_times_mean_free_path_along_worst_axis_1e-16_ohm_m2": 78.2}, "structure": {"cell": {"a": 3.557, "c": 26.922}, "sites": [["In", "3a", 0, 0, 0], ["Hf", "3b", 0, 0, 0.5], ["S", "6c", 0, 0, 0.1112]], "relaxed_in": "r²SCAN", "starting_structure": "a calculated one from the Alexandria database"}, "ground_state": {"method": "r²SCAN", "program": "dft", "energy_above_hull_meV_per_atom": 49, "magnetic_order": "none"}, "notes_on_the_results": {"notes": ["The plasma frequency is 5.06 eV in the ab plane and 1.89 along c, with a root mean square of 4.27. On their own k-mesh, these sums have 0.40 states per eV and atom at the Fermi level.", "The resistivity times λ is 13.7 × 10⁻¹⁶ Ω m² in the ab plane and 78.2 along c, with a harmonic mean of 18.9."]}, "run_times": {"this_property": ["r²SCAN single point with band energies, 3 runs (4 atoms, 578 k-points): from 9 s (bands at 88 k-points) to 17 s (bands at 320 k-points) on 4 vCPUs (AMD EPYC), summing to 40 s.", "BoltzTraP2, band interpolation and Boltzmann transport, 2 runs (4 atoms, 2 bands): 5 s (88 irreducible k-points) and 5 s (256 irreducible k-points) on 4 vCPUs (AMD EPYC).", "Together these used 3.3 vCPU-minutes."]}}